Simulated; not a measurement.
{"formula": "La3V2N6", "space_group": "I4/mmm", "property": "dilute substitutional solute", "of": {"solute": "Al"}, "method": {"name": "r²SCAN supercell, relaxed in a fixed cell and corrected for its strain", "program": "dft", "known_error": "In pure non-magnetic metals, plain r²SCAN missed 22 measured heats of solution by 0.13 eV on average and up to 0.5, 32 changes of volume by 0.6 Å³ and up to 3.8, with transition metals' the worst, and 18 bindings with a vacancy by 0.07 eV and up to 0.2, and all three heats at saturation were 0.3 to 0.7 eV too high; no compound was checked."}, "notes": ["One atom of Al took the place of one of V or La or N in a supercell of 99 atoms that repeats every 11.7 Å, and the atoms were relaxed in the fixed cell. Each of five unlike sites was calculated.", "An element's sites are numbered in the order in which the structure lists them."], "structure": {"cell": {"a": 3.898, "c": 20.021}, "sites": [["La", "2a", 0, 0, 0], ["La", "4e", 0, 0, 0.1774], ["V", "4e", 0, 0, 0.3964], ["N", "4e", 0, 0, 0.3071], ["N", "8g", 0, 0.5, 0.0872]], "relaxed_in": "r²SCAN", "starting_structure": "a measured one from the Crystallography Open Database"}, "values": {"replaces": "V", "heat_of_solution_from_its_element_eV": -1.79, "chemical_potential_of_the_replaced_atom_for_that_heat_from_its_element_eV": -2.29, "heat_of_solution_at_saturation_eV": 0.52, "change_of_volume_Å3_per_solute_atom": 0.7}, "ground_state": {"method": "r²SCAN", "program": "dft", "energy_above_hull_meV_per_atom": 0, "magnetic_order": "none"}, "notes_on_the_results": {"notes": ["Its heat of solution on V is −1.79 eV, counted from fcc Al (space group Fm-3m), so dissolving it gives off heat. That is for the growth of the host that favours the solute most, with a chemical potential, counted from the element at 0 K, of −2.29 eV for V, in equilibrium with N₂ gas at 1000 K and 1 bar and solid LaN from our own calculations. The heat would be 1.58 eV on La2, 1.99 eV on La1, 3.54 eV on N2 and 4.22 eV on N1, in the growth that favours each. So those differences needn't be site preferences. The Al prefers the site of V to that of La2 by 3.78 eV where the host is grown poorest in V, the site of V to that of La2 by 2.76 eV where it is poorest in La, and the site of V to that of La2 by 3.06 eV where it is poorest in N. At saturation the heat on V is 0.52 eV, with chemical potentials, counted from the elements at 0 K, of −2.23 eV for Al and −2.21 eV for V, in equilibrium with N₂ gas at 1000 K and 1 bar, solid AlN from the Materials Project and solid La₂AlN₃ (structure by analogy). That heat depends on how stable solid La₂AlN₃ really is, for which only a predicted structure was used. The higher the heat at saturation, the less dissolves.", "With the Al on V, relaxing moves the nearest atoms: 5 N by 0.05 Å outwards on average. The Al ends 0.06 Å off the site, and as nearest neighbours has 5 N at 1.93 to 2.01 Å. By the cell's stress and the host's bulk modulus, each atom of Al would swell the crystal by 0.7 Å³, or 5% of a mean atom's volume. This state has no moments, and no run started with one on the solute.", "On La2 the Al would change the volume by +3.7 Å³, ends 1.16 Å off the site, and has 4 N at 1.94 Å. On La1 it would change the volume by −3.6 Å³, ends 0.91 Å off the site, and has 4 N at 2.00 Å. On N2 it would change the volume by +16.3 Å³, ends 0.56 Å off the site, and has 2 N at 1.93 Å. On N1 it would change the volume by +15.7 Å³, and has 1 V at 2.32 Å and 1 La at 2.72 Å.", "No site between the atoms was calculated. Each cell was relaxed again after the Al had been pushed 0.3 Å off its place, so that no symmetry could hold it. That lowered the cell's energy by 1.43 eV for the lone Al on La1 and 0.53 eV for the lone Al on N2, and the results above are for those forms. A lower form may still have been missed. Zero-point motion and the entropy of vibrations are left out."]}, "run_times": {"this_property": ["Choice of a supercell: 3 s on 16 vCPUs (AMD EPYC).", "r²SCAN single point, 3 runs (11 atoms, 1,125 k-points): 18 to 25 s each on 4 vCPUs (AMD EPYC), summing to 64 s.", "r²SCAN single point, 14 runs (99 atoms): from 47 s (16 k-points, spin-polarised) to 9.1 min (5×5×5 k-mesh) on 16 vCPUs (AMD EPYC), summing to 43 min.", "r²SCAN relaxation in a fixed cell, 17 runs (99 atoms, 16 k-points): from 32 s (5 steps) to 2.7 min (8 steps) on 16 vCPUs (AMD EPYC), summing to 26 min.", "Together these used 19 vCPU-hours.", "Its runs, timed or not, include those on the perfect crystal, but not any shared ones behind its elements' energies and its competing phases."]}}